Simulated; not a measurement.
{"formula": "BaAuIn5", "space_group": "P4/mmm", "property": "plasma frequency and Fermi velocity", "method": {"name": "r²SCAN", "program": "The DFT code and BoltzTraP2 26.3.1", "known_error": "In our tests on 28 metals, its plasma frequencies missed the measured ones by 13% in the median and were mostly too high, most of all in the magnets Fe and FeSn, at 1.7 and 2.6 times the measured."}, "notes": ["BoltzTraP2 interpolated the bands from 686 irreducible k-points. The sums over the Fermi surface are at 300 K, without spin–orbit coupling. The plasma frequency is Drude's, unscreened. All electrons are taken to have one mean free path λ, which isn't calculated. Correlations that make electrons heavier are left out."], "structure": {"cell": {"a": 4.94, "c": 7.887}, "sites": [["Ba", "1a", 0, 0, 0], ["Au", "1b", 0, 0, 0.5], ["In", "1c", 0.5, 0.5, 0], ["In", "4i", 0, 0.5, 0.3045]], "relaxed_in": "r²SCAN", "starting_structure": "a calculated one from the Alexandria database"}, "values": {"plasma_frequency_eV": 5.22, "rms_fermi_velocity_1e5_m_per_s": 8.1, "resistivity_times_mean_free_path_1e-16_ohm_m2": 15.8, "lowest_plasma_frequency_eV": 4.66, "highest_plasma_frequency_eV": 5.48, "resistivity_times_mean_free_path_along_best_axis_1e-16_ohm_m2": 14.6, "resistivity_times_mean_free_path_along_worst_axis_1e-16_ohm_m2": 18.9}, "ground_state": {"method": "r²SCAN", "program": "dft", "energy_above_hull_meV_per_atom": 138, "magnetic_order": "none"}, "notes_on_the_results": {"notes": ["The plasma frequency is 5.48 eV in the ab plane and 4.66 along c, with a root mean square of 5.22. On their own k-mesh, these sums have 0.44 states per eV and atom at the Fermi level.", "The resistivity times λ is 14.6 × 10⁻¹⁶ Ω m² in the ab plane and 18.9 along c, with a harmonic mean of 15.8."]}, "run_times": {"this_property": ["r²SCAN single point with band energies, 2 runs (7 atoms, 256 k-points): 30 s (bands at 126 k-points) and 34 s (bands at 50 k-points) on 4 vCPUs (Intel Xeon).", "r²SCAN single point with band energies, 5 runs (7 atoms, 256 k-points): from 20 s (bands at 252 k-points) to 27 s (bands at 320 k-points) on 16 vCPUs (Intel Xeon), summing to 1.8 min.", "BoltzTraP2, band interpolation and Boltzmann transport, 4 runs (7 atoms, 4 bands): from 8 s (252 irreducible k-points) to 15 s (686 irreducible k-points) on 4 vCPUs (Intel Xeon), summing to 41 s.", "Together these used 36 vCPU-minutes."]}}